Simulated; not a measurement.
{"formula": "NaSb", "space_group": "P2_1/c", "property": "Seebeck coefficient against doping and temperature", "of": {"carriers": "holes"}, "method": {"name": "Boltzmann equation at a constant relaxation time, on HSE06's bands with spin–orbit coupling, as our own script fitted them to its levels and r²SCAN's", "program": "Our DFT code and BoltzTraP2 26.3.1", "known_error": "In our tests on 16 doped crystals with gaps under 1 eV in r²SCAN, it missed 66 measured coefficients by 20 μV/K in the median, and nine in ten by under 70. Our checks add no k-points between the lines that a note describes, so a value can occasionally be off by several times what they show, above all where many bands cross near an edge, as in a supercell."}, "notes": ["Each mass is that of one parabolic band with as many holes and the same conductivity or Seebeck coefficient. Those are of the holes alone, and count the undoped crystal's own among them.", "The values without an axis are for grains of all orientations side by side. In so low a symmetry the axes are the conductivity's principal ones, which are found anew at each doping and temperature.", "While one sign of carrier conducts, the coefficient depends on how the relaxation time changes with energy, and not on its length. The second set of values has scattering in proportion to the density of states, which in doped crystals missed measurements by more, nearly always falling short, and sometimes had the wrong sign.", "Doping only moves the Fermi level in the static crystal's bands, which is crude at 10²¹ per cm³. Phonon drag and polarons are left out, and whether the crystal can be so doped or so heated isn't calculated.", "The remaining notes are on the crystal's structure and ground state.", "Without spin–orbit coupling, a narrow gap in r²SCAN+rVV10 of a compound of Sb, Te, Hg or Tl can be too wide as well as too narrow."], "caution": "Some of these results are doubtful; see the notes after them.", "structure": {"cell": {"a": 6.731, "b": 6.299, "c": 12.37, "beta": 117.12}, "sites": [["Na", "4e", 0.23, 0.0999, 0.3263], ["Na", "4e", 0.233, 0.6625, 0.5404], ["Sb", "4e", 0.2911, 0.1617, 0.6036], ["Sb", "4e", 0.3049, 0.598, 0.2966]], "relaxed_in": "r²SCAN+rVV10", "starting_structure": "a measured one from the Crystallography Open Database"}, "values": {"net_doping_per_cm3": [1e+18, 1e+19, 1e+20, 1e+21], "seebeck_coefficient_microvolt_per_K": {"300 K": [546, 349, 170, 63], "600 K": [655, 459, 267, 100], "900 K": [195, 498, 315, 130]}, "seebeck_coefficient_with_scattering_by_density_of_states_microvolt_per_K": {"300 K": [485, 288, 103, 17], "600 K": [573, 380, 188, 48], "900 K": [-240, 395, 247, 83]}, "seebeck_coefficient_by_axis_microvolt_per_K": {"best conducting": {"300 K": [554, 358, 181, 64], "600 K": [664, 467, 274, 101], "900 K": [422, 508, 318, 129]}, "second": {"300 K": [528, 332, 149, 56], "600 K": [634, 437, 247, 95], "900 K": [137, 482, 301, 124]}, "third": {"300 K": [569, 372, 190, 72], "600 K": [673, 478, 285, 110], "900 K": [-134, 493, 332, 146]}}, "conductivity_over_relaxation_time_1e18_per_ohm_m_s": {"300 K": [0.036, 0.36, 3.3, 22], "600 K": [0.027, 0.26, 2.5, 19], "900 K": [0.041, 0.21, 2.0, 16]}, "conductivity_over_relaxation_time_by_axis_1e18_per_ohm_m_s": {"best conducting": {"300 K": [0.052, 0.52, 5.0, 38], "600 K": [0.042, 0.42, 4.1, 32], "900 K": [0.054, 0.34, 3.3, 26]}, "second": {"300 K": [0.043, 0.42, 3.7, 18], "600 K": [0.027, 0.26, 2.4, 16], "900 K": [0.04, 0.19, 1.8, 13]}, "third": {"300 K": [0.012, 0.12, 1.3, 11], "600 K": [0.011, 0.11, 1.1, 8.9], "900 K": [0.03, 0.095, 0.9, 7.7]}}, "undoped_seebeck_coefficient_microvolt_per_K": {"600 K": -315, "900 K": -223}, "undoped_seebeck_coefficient_with_scattering_by_density_of_states_microvolt_per_K": {"600 K": -657, "900 K": -435}, "undoped_seebeck_coefficient_by_axis_microvolt_per_K": {"best conducting": {"600 K": -450, "900 K": -270}, "second": {"600 K": -312, "900 K": -279}, "third": {"600 K": -162, "900 K": -104}}, "undoped_conductivity_over_relaxation_time_1e18_per_ohm_m_s": {"600 K": 0.0014, "900 K": 0.043}, "undoped_conductivity_over_relaxation_time_by_axis_1e18_per_ohm_m_s": {"best conducting": {"600 K": 0.0015, "900 K": 0.046}, "second": {"600 K": 0.0013, "900 K": 0.043}, "third": {"600 K": 0.0013, "900 K": 0.039}}, "undoped_carriers_of_each_sign_per_cm3": {"600 K": 1.6e+16, "900 K": 6.4e+17}, "fermi_level_below_the_valence_band_top_eV": {"300 K": [-0.1, -0.04, 0.03, 0.16], "600 K": [-0.27, -0.15, -0.02, 0.14], "900 K": [-0.44, -0.29, -0.1, 0.11]}, "conductivity_mass_in_electron_masses": {"300 K": [0.79, 0.79, 0.85, 1.3], "600 K": [1.1, 1.1, 1.1, 1.5], "900 K": [1.4, 1.4, 1.4, 1.8]}, "seebeck_mass_in_electron_masses": {"300 K": [1.5, 1.5, 1.6, 2.2], "600 K": [1.8, 1.8, 1.8, 1.8], "900 K": [1.8, 1.8, 1.8, 1.7]}, "highest_power_factor_over_relaxation_time_1e10_W_per_m_K2_s": {"300 K": 11, "600 K": 24, "900 K": 30}, "doping_at_that_power_factor_per_cm3": {"300 K": 5e+20, "600 K": 4e+20, "900 K": 5e+20}, "seebeck_coefficient_at_that_power_factor_microvolt_per_K": {"300 K": 93, "600 K": 161, "900 K": 181}, "with_a_coefficient_of_at_least_100_microvolt_per_K": {"highest_power_factor_over_relaxation_time_1e10_W_per_m_K2_s": {"300 K": 11}, "doping_at_that_power_factor_per_cm3": {"300 K": 4e+20}, "seebeck_coefficient_at_that_power_factor_microvolt_per_K": {"300 K": 100}}, "gap_of_these_bands_eV": 0.89}, "ground_state": {"method": "r²SCAN+rVV10", "program": "our DFT code", "energy_above_hull_meV_per_atom": 0, "magnetic_order": "none"}, "notes_on_the_results": {"notes": ["The bands are r²SCAN's, corrected by a fit to HSE06's own levels at 35 k-points. Near the edges the fit misses a point that is left out of it by about 8 meV, on average.", "The bands have a gap of 0.89 eV. HSE06 was made self-consistent on a thin k-mesh, which can widen a narrow gap by about 0.05 eV.", "Within 0.3 eV of their top, the valence bands have maxima at a point near k = (0.5, 0.38, 0) (2 valleys). Here k is in the reciprocal axes of the conventional cell. Valleys with a barrier of under 15 meV between them count as one. Where two bands cross, the interpolation can make the crossing look like a valley.", "The sums count the calculated bands' states within 1.2 eV of the band edges, with BoltzTraP2's limit on the Fermi function's argument (fd._FD_XMAX) set to 60. For the second set, our script finds the mean squared velocity at each energy in bins of 0.005 meV, on up to eight randomly shifted k-meshes.", "BoltzTraP2 interpolated the bands from 868 k-points that symmetry leaves distinct, and misses further points near the edges by about 2 meV. The crystal's lattice planes lie up to 11.0 Å apart, so each k-point near a band edge was put on a line of 12 across the zone, at right angles to those planes. As a check, the sums were repeated with lines of half as many, and with a Fourier series that is smoother from one line to the next, each time with other random shifts. That changes the given tables of Seebeck coefficients and conductivities by 3% or less, with a coefficient's size taken as at least 86 μV/K and at most 500.", "The undoped crystal's own electrons and holes change the coefficient by 10 μV/K or more up to 10¹⁹ per cm³ at 900 K, and the second set's often at heavier doping and lower temperature too. Those values hang on the gap, and on giving electrons and holes the same relaxation time.", "The undoped values hang on the gap, and the coefficient above all on the assumption that electrons and holes have the same relaxation time. At 600 K they hold only for a perfect crystal, since a real one's defects can outnumber so few carriers. At 300 K so few carriers cross the gap that they aren't given.", "The highest power factor is sought among the dopings of 10¹⁷ to 10²¹ per cm³ that give the coefficient the carriers' own sign, and leave the Fermi level within 0.5 eV of the gap. At 300 K its coefficient is under 100 μV/K in size, so the carriers' own conduction of heat would leave a poor thermoelectric.", "The remaining notes are on the crystal's structure and ground state.", "Only estimates put some other structures of this formula higher, so one may still be lower. They rest partly on a stored DFT result in ABINIT's r²SCAN, shifted by a fit to the scale of our DFT code's r²SCAN+rVV10, and partly on a structure that a learned potential relaxed, and DFT didn't."]}, "run_times": {"this_property": ["Our DFT code, r²SCAN single point, 2 runs (16 atoms): 22 s (24 k-points) and 28 s (90 k-points) on 4 vCPUs.", "Our DFT code, r²SCAN single point with band energies, 4 runs (16 atoms, 48 k-points): from 12 s (bands at 10 k-points) to 1.9 min (bands at 65 k-points) on 4 vCPUs, summing to 4.3 min.", "Our DFT code, r²SCAN+SOC single point with band energies, 10 runs (16 atoms, 48 k-points): from 29 s (bands at 5 k-points) to 2.0 min (bands at 62 k-points) on 16 vCPUs (Intel Xeon), summing to 13 min.", "Gaussian-process model of a hybrid's correction to the bands, 3 runs: 2 s each on 4 vCPUs (Intel Xeon), summing to 6 s.", "Our DFT code, HSE06+SOC single point with band energies, 3 runs (16 atoms, 8 k-points, light settings): from 2.7 min to 3.6 min (both of those: bands at 9 k-points) on 32 vCPUs (Intel Xeon), summing to 9.6 min.", "Our DFT code, r²SCAN+SOC single point with band energies, 6 runs (16 atoms, 48 k-points): from 87 s to 4.3 min (both of those: bands at 76 k-points) on 16 vCPUs (Intel Xeon), summing to 13 min.", "BoltzTraP2, band interpolation and Boltzmann transport, 3 runs (16 atoms, 13 bands): from 24 s to 40 s (both of those: 868 irreducible k-points) on 4 vCPUs (Intel Xeon), summing to 1.7 min.", "BoltzTraP2, band interpolation and search for valleys (16 atoms, 13 bands, 422 irreducible k-points): 15 s on 4 vCPUs (Intel Xeon).", "Together these used 12 vCPU-hours."]}}